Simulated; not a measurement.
{"formula": "Sr2HgIrO6", "space_group": "R-3", "property": "relaxed structure and formation energy", "method": {"name": "r²SCAN", "program": "dft", "known_error": "On oxides and halides in our tests, it missed measured formation enthalpies by 0.07 eV per atom and volumes by 1% on average. Its competing phases and elements may have used any of our builds. Put on one zero, their energies agreed within 0.13 meV per atom in nine of ten, but about one magnetic run in fifty ended in another state."}, "notes": ["A learned potential took the relaxation's first steps, and DFT finished it. No distortion of lower symmetry was looked for, except any that an order of spins or orbitals brings, so the crystal may be unstable against one.", "The values with spin–orbit coupling rest on a further run, with no atom moved and the spins started along c. All the others leave it out.", "The hull is built from a list of measured and predicted phases of these elements, in the same method. Most of those were relaxed by a learned potential and then loosely by DFT, which in a few left the potential's cell as it was.", "In our tests the cohesive energies of 22 transition metals missed by 0.4 eV per atom on average, and a compound carries its elements' errors in proportion.", "Through its 9 O, Sr shares faces with 1 Hg and 1 Ir, edges with 6 Sr, 3 Hg and 3 Ir, and corners with 6 Sr. Through its 6 O, Hg shares faces with 2 Sr, edges with 6 Sr, and corners with 6 Ir. Through its 6 O, Ir shares faces with 2 Sr, edges with 6 Sr, and corners with 6 Hg.", "Our list of phases has no other structure of this formula, so none was compared.", "Its gap is called direct or indirect in the zone of the magnetic cell, which is twice as large as the crystal's primitive cell and folds its bands.", "The magnetic orders were compared without spin–orbit coupling, which is strong on Ir, and can change which is lowest.", "r²SCAN can choose the wrong magnetic order, or give one to a crystal that really has none."], "caution": "Some of these results are doubtful; see the notes after them.", "structure": {"cell": {"a": 5.956, "c": 13.678}, "sites": [["Sr", "6c", 0, 0, 0.2567], ["Hg", "3a", 0, 0, 0], ["Ir", "3b", 0, 0, 0.5], ["O", "18f", 0.0437, 0.4345, 0.2478]], "relaxed_in": "r²SCAN", "before_relaxation": {"source": "a calculated one from the Alexandria database", "space_group": "R-3", "cell": {"a": 6.048, "c": 13.87}, "sites": [["Sr", "6c", 0, 0, 0.2593], ["Hg", "3a", 0, 0, 0], ["Ir", "3b", 0, 0, 0.5], ["O", "18f", 0.0471, 0.4306, 0.2482]]}}, "values": {"formation_energy_eV_per_atom": -1.69, "energy_above_hull_meV_per_atom": 46, "cohesive_energy_eV_per_atom": 4.51, "band_gap_eV": 0.61, "gap_is_direct": false, "least_direct_gap_eV": 0.73, "density_g_per_cm3": 7.87, "volume_Å3_per_atom": 14.01, "magnetic_order": "antiferromagnetic", "kind_of_order_is_decided_in_this_method": true, "net_moment_μB_per_formula_unit": 0.0, "formation_energy_with_spin_orbit_eV_per_atom": -1.696, "band_gap_with_spin_orbit_eV": 0.51, "dimensions_of_bonding": 3, "is_polar": false, "nearest_neighbours_Å": {"Ir–O": 1.93, "Hg–O": 2.33, "Sr–O": 2.47}, "neighbours": {"Sr": "9 O (3 at 2.47, 3 at 2.73 and 3 at 3.09 Å) [3 more O at 3.51 Å]", "Hg": "6 O at 2.33 Å [HgO₆ octahedron, angles 83 to 97°]", "Ir": "6 O at 1.93 Å [IrO₆ octahedron]", "O": "1 Ir at 1.93 Å, 1 Hg at 2.33 Å and 3 Sr (1 at 2.47, 1 at 2.73 and 1 at 3.09 Å)"}, "shortest_distances_of_other_pairs_Å": {"Sr–Ir": 3.33, "Sr–Hg": 3.51}, "lowest_mixture_of_other_formulas": [{"formula": "Sr7Ir4O19", "space_group": "C2/m", "share_of_atoms": 0.75, "formation_energy_eV_per_atom": -1.987, "structure_is_by_analogy": true}, {"formula": "HgO", "space_group": "Pnma", "share_of_atoms": 0.15, "formation_energy_eV_per_atom": -0.403, "structure_is_from": "the Materials Project"}, {"formula": "SrHgO2", "space_group": "R-3m", "share_of_atoms": 0.1, "formation_energy_eV_per_atom": -1.85, "structure_is_from": "the Materials Project"}], "energy_above_that_mixture_meV_per_atom": 46}, "notes_on_the_results": {"notes": ["The formation energy is relative to fcc Sr (ferromagnetic in r²SCAN, unlike the real metal; the moments lower that metal by about 8 meV per Sr atom), solid Hg, fcc Ir and O₂ molecules.", "Without a U, the gap in r²SCAN of a compound with moments on an open d shell can be several times too narrow."]}, "run_times": {"relaxation_and_ground_state": ["The learned potential PET-MAD, first guess at the structure, which DFT may not use (10 atoms): 16 s on 4 vCPUs (AMD EPYC).", "r²SCAN single point, 6 runs: from 7 s (10 atoms, 98 k-points, light settings) to 15 s (20 atoms, 49 k-points, spin-polarised, light settings) on 4 vCPUs (Intel Xeon), summing to 64 s.", "r²SCAN single point, 7 runs (spin-polarised): from 8 s (20 atoms, 54 k-points, light settings) to 26 s (20 atoms, 162 k-points) on 16 vCPUs (Intel Xeon), summing to 99 s.", "r²SCAN relaxation (10 atoms, 5×5×5 k-mesh, spin-polarised, 5 steps): 7 s on 16 vCPUs (Intel Xeon).", "r²SCAN single point with band energies, 4 runs (20 atoms, spin-polarised): from 17 s (48 k-points, bands at 12 k-points) to 2.3 min (162 k-points, bands at 260 k-points) on 16 vCPUs (Intel Xeon), summing to 4.2 min.", "r²SCAN+SOC single point with band energies (20 atoms, 48 k-points, bands at 12 k-points): 58 s on 16 vCPUs (Intel Xeon).", "Together these used 1.9 vCPU-hours."]}}